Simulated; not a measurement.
{"formula": "RbH2PO2", "space_group": "Pnma", "property": "point defect", "of": {"defect": "Ca on Rb's site"}, "method": {"name": "r²SCAN supercell at one k-point, searched from several starting structures in PBEsol, corrected for its size, and set against HSE06's band edges", "program": "VASP 6.6.1, with our DFT code for the band edges and the permittivity, and pydefect 0.10.1 for the correction"}, "notes": ["Charges from +1 to −1 were calculated, in a supercell of 48 atoms whose images lie 9.9 Å apart. There, at one mean-value k-point, away from Γ, VASP relaxed eleven defect structures with PBEsol, and then, with r²SCAN, the best at each charge that the defect held. A relaxation stops, often at its first step in the second functional, once it is predicted to gain under 4 meV more in the first or 8 meV in the second, and that gain is counted. One that runs out of steps may have up to 50 meV left. The size correction (after Kumagai and Oba) uses a static permittivity of 4.4 to 4.8 by axis.", "Only the nearest neighbours are listed, so longer bonds may be left out.", "The remaining notes are on the crystal's structure and ground state.", "The gap in r²SCAN is typically 20 to 30% too narrow, by our tests."], "caution": "Some of these results are doubtful; see the notes after them.", "structure": {"cell": {"a": 7.887, "b": 6.444, "c": 7.528}, "sites": [["Rb", "4c", 0.1293, 0.25, 0.1394], ["H", "4c", -0.0177, 0.25, 0.5547], ["H", "4c", 0.2613, 0.25, 0.5509], ["P", "4c", 0.1232, 0.25, 0.6725], ["O", "8d", 0.1251, 0.0492, 0.7746]], "relaxed_in": "r²SCAN", "starting_structure": "a measured one from the Crystallography Open Database"}, "values": {"stable_charges": null, "transition_levels": null, "formation_energy_with_fermi_level_at_valence_band_top_eV": null, "formation_energy_with_fermi_level_in_mid_gap_eV": null}, "ground_state": {"method": "r²SCAN", "program": "our DFT code", "energy_above_hull_meV_per_atom": 37, "magnetic_order": "none"}, "notes_on_the_results": {"notes": ["The band edges are HSE06's, by our DFT code, 6.8 eV apart. Aligned by the mean electrostatic potential, HSE06's valence-band top lies 0.68 eV below r²SCAN's, and its conduction-band bottom 0.31 eV above r²SCAN's, whose gap is 5.79 eV with the supercell's settings. Unless it is said below, a deep level stays put while those edges move, so its depth changes by that edge's shift.", "The defect's levels aren't settled, since at a charge of 0 and −1 the whole cell rearranged.", "The study goes on without counting those runs of the defect, so none of the numbers below is settled. As the Fermi level rises through the gap, the defect's charge goes from +1 to 0. (+1/0) lies 5.25 eV above the valence-band top and 1.53 eV below the conduction-band bottom: its electron traps itself on and around one O (one with 1 P and 3 Rb neighbours). That comes from the closed shell's own orbital, counted from the band edge, which avoids the self-interaction that spreads such a carrier. This level moves with that edge, so HSE06's shift is no part of its depth. In our tests an electron that spreads this far over its neighbours came out up to 1 eV deeper than in HSE06, where that charge often wasn't stable.", "At a charge of +1, it has 6 O at 2.37 to 2.56 Å and 6 H at 3.17 to 3.50 Å, where Rb had 6 O at 2.86 to 3.04 Å and 6 H at 3.14 to 3.40 Å. At a charge of 0 the defect has the trapped electron. 30% of its orbital is on one O, with 28% on another O and 28% on one P nearby. The first O's bond to P, of 1.50 Å, lengthens by 0.11 Å, and its 3 bonds to Rb, of 2.92 to 3.16 Å, change by between −0.33 and +0.18 Å. The O moves 0.39 Å relative to those neighbours.", "Formation energy, not settled: 0.94 eV with the Fermi level in mid-gap (−2.45 eV at the valence-band top and 2.80 eV at the conduction-band bottom), with chemical potentials, counted from the elements at 0 K, of −4.93 eV for Ca and −1.93 eV for Rb, in equilibrium with solid PH₃ from our own calculations, solid Rb₂HPO₃ (structure by analogy), solid RbH₂PO₄ from the Materials Project, solid RbPO₃ from the Materials Project and solid Rb₂CaP₂O₇ from OQMD. By these energies the crystal can't form from H₂ and O₂ at 1000 K and 1 bar (−0.71 eV for H and −1.10 eV for O), so, of the growths that its competing phases allow, the one that needs the least of those gases is taken, whether or not it is the best. Where the energy is below zero, the defect would form until it had moved the Fermi level. These energies put the crystal 37 meV per atom above its competing phases of other formulas, so it is taken as level with them, which narrows the chemical potentials' range or fixes them.", "At a charge of 0 the defect can capture a hole from the valence-band top, which frees 5.25 eV. Its luminescence isn't settled, since its levels aren't, so these numbers are only for information. The atoms then move, by 4.4 amu^½ Å in mass-weighted distance, and give 2.78 eV to phonons, so the emission peaks at 2.47 eV. Of that relaxation, 0.34 eV is the correction for the cell's size, mostly for the ions' polarisation beyond it. The motion and its forces are only those within the cell. By the forces that set off that motion, the phonons' mean energy is 62 meV, and so the Huang–Rhys factor is 45. That makes the band 0.98 eV wide at half its height in the cold, and 1.07 eV at 300 K. The two states' parabolas cross 0.55 eV up, which is the classical barrier to capture without light. Any error in HSE06's gap passes into these energies.", "At a charge of 0 and −1 at least one starting structure didn't settle, or rearranged the whole cell, and is left out.", "These further numbers aren't settled. States at a charge of 0 and −1 aren't counted, since the whole cell rearranged. If they are counted, then by r²SCAN's own states, at +1, 0 and −1, without the trapped one, (+1/−1) lies 1.55 eV below the conduction-band bottom, and the uncounted state at a charge of 0 misses being stable by 0.68 eV."], "on_the_method": {"known_error": "Twenty donors' levels were 0.15 eV from measured ones on average, but the seven deeper than 0.1 eV were 0.4 off and the worst 1.4; formation energies were 0.5 eV off for Schottky and Frenkel pairs, nearly all in halides, and a like calculation of neutral oxygen vacancies was 0.8 eV off."}}, "run_times": {"this_property": ["Our DFT code, r²SCAN single point (24 atoms, 36 k-points): 13 s on 4 vCPUs (Intel Xeon).", "Our DFT code, HSE06 single point with band energies (24 atoms, 3×3×3 k-mesh, bands at 5 k-points): 2.6 min on 16 vCPUs (Intel Xeon).", "Our DFT code, r²SCAN single point with band energies (24 atoms, 54 k-points, bands at 4 k-points): 18 s on 4 vCPUs (Intel Xeon).", "Our DFT code, r²SCAN DFPT Γ-point phonons, permittivity and Born charges with their ground state (24 atoms, 36 k-points, further k-points of its own for the field's response): 31 s on 16 vCPUs (AMD EPYC).", "pydefect, finite-size charge corrections, 17 runs: 1 to 3 s each on 4 vCPUs (AMD EPYC), summing to 38 s.", "Its runs, timed or not, include those on the perfect crystal, and any on an element, but not those behind its hull of competing phases."]}}